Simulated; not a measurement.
{"material": "amorphous SiO₂/largely crystalline HfO₂ with an oxide layer of 75% Sn and 25% Tc", "family": "dipole layers between amorphous silica and largely crystalline hafnia", "design": {"dopant": "Tc", "codopant": "Sn", "share": 75}, "added_cations_1e14_per_cm2": {"Sn": 5.44, "Tc": 1.81}, "method": "Learned potentials made this structure. NEP89 quenched the two films, and PET-MAD relaxed them, and then, with every mass set to 25 u, melted the middle of the stack at 5000 K, held it at 3200 K for 4.5 ps, cooled it to 1400 K in 9 ps and then to 100 K, and relaxed it. r²SCAN at 500 eV (PAW, Γ point, dipole correction) then relaxed it for up to 12 steps, towards 0.12 eV/Å. Atoms tagged 0 stayed where the potentials put them, and those tagged 2 moved as one body. The undoped stacks' and crystalline oxides' values were calculated beforehand in the DFT code, with the same PAW files. A threshold shift is the vacuum step of a blank, which is the same stack with a layer of HfO₂, less this stack's. In trials with Tc alone, no chain of bonds joined the silica to the hafnia in 8 of 11 cells. The shift of such a cell is that of two separate faces with the oxide between them, and not of a bonded gate stack.", "check_against_measurements": "This method missed its check: for six elements, differences between mean shifts were 0.32 V off, where 0.25 was allowed and predicting no change gives 0.44. That supports a large change's direction, and not its size. The other quantities are unchecked. No measured shift was compared for Sn. No measured shift was compared for Tc.", "limits": "There is no silicon channel, gate metal or fixed charge, and the layer was put at the interface by hand. The potentials have no explicit long-range electrostatics. PET-MAD's energies favour large dipoles more than r²SCAN's do, so it probably exaggerates differences between layers. The slab's free faces can set its gap. The melt's height is fixed by an assumed volume for each oxide, which the added thickness mostly repeats.", "note": "This is one small glass. Its step scatters from glass to glass by 0.6 to 1.2 V, depending on the layer, so only the mean of many is a prediction. A state's shares are as the DFT code divides it among the atoms, and another division would give other shares.", "zero_of_the_shifts": "The blank only adds HfO₂ to HfO₂, which should shift nothing, yet its vacuum step lies 0.26 ± 0.05 V from that of the stack with no layer, for an unknown cause. So the zero of these shifts is unsure by about that much, and those from the blank were mostly more negative than the measured ones.", "threshold_shift_of_all_cells_V": {"mean": 0.016, "standard_error": 0.079, "cells": 110, "mean_from_the_stack_with_no_layer": 0.303}, "r2SCAN": {"vacuum_step_hafnia_less_silica_eV": -2.061, "slab_gap_eV": 1.49, "highest_filled_state_shares": {"O": 0.93, "Si": 0.07, "Hf": 0.0, "Tc": 0.0, "Sn": 0.0}, "lowest_empty_state_shares": {"O": 0.49, "Si": 0.0, "Hf": 0.02, "Tc": 0.47, "Sn": 0.02}, "threshold_shift_V": 0.723, "largest_force_left_eV_per_angstrom": 0.095, "dopants": {"Sn": {"effective_coordination_number": 4.68, "oxygen_bond_angstrom": 1.999, "share_of_its_oxygens_on_Si": 0.19, "share_of_its_oxygens_on_Hf": 0.69}, "Tc": {"effective_coordination_number": 3.79, "oxygen_bond_angstrom": 1.727, "share_of_its_oxygens_on_Si": 0.0, "share_of_its_oxygens_on_Hf": 0.38}}, "Si_O_Si_bridges": 44, "oxygens_on_one_Si": 7, "O_O_bonds": 0}, "structure_from_the_learned_potentials": {"cell_angstrom": [10.5, 10.5, 30.0], "elements": "O Si O O O O Si O O O Si O O O Si O O Si O Si O Si O O O Si O Si Si O Si Si O O O O Si O O O O O Si O O O O O Si Si Si Si O O O O O O O O Si O O Si Si Si O O Si O Si O Hf O O O Hf Hf Hf O O O Hf Hf O O O Hf Hf O O Hf O O O O Hf O O Hf Hf Hf O O O O O O Hf O Hf O O O O O Hf O Hf Hf O Hf O Hf O O O O O O Hf O Hf O O O O O Hf Hf O O O O O O Tc O Sn O Sn Sn Sn O O O Tc O O O O O O O Sn O O O O Sn O", "tags": "101011110110010110111010100010111101110000100001001010100100000101101100222222211122122112121111122112221122211121212121212121212211221212111211111111111111111111111111111", "positions_angstrom": [[4.868, 3.256, 14.933], [9.276, 6.598, 8.739], [1.263, 10.039, 9.926], [2.996, 5.014, 5.022], [8.296, 2.293, 14.039], [7.591, 0.8, 16.569], [10.132, 5.055, 12.27], [10.46, 0.384, 12.101], [1.563, 6.036, 6.753], [3.038, 4.75, 16.533], [10.36, 10.118, 10.701], [9.256, 2.443, 7.306], [2.486, 1.594, 8.746], [9.883, 2.542, 17.363], [8.118, 1.306, 7.195], [7.079, 10.328, 10.978], [3.434, 3.567, 12.756], [5.619, 5.34, 8.293], [3.375, 0.592, 11.102], [2.673, 0.277, 9.699], [5.078, 9.304, 12.222], [3.418, 9.474, 7.276], [0.172, 4.958, 10.733], [8.483, 7.932, 8.22], [2.69, 4.625, 9.816], [4.455, 5.193, 5.725], [5.246, 6.572, 5.362], [1.819, 4.564, 6.089], [4.796, 2.863, 13.371], [4.248, 5.209, 7.383], [3.99, 10.467, 12.469], [1.225, 3.939, 10.05], [0.856, 4.428, 13.163], [8.607, 6.444, 10.214], [0.328, 7.123, 8.685], [9.743, 6.605, 12.583], [6.695, 9.43, 12.297], [7.11, 7.049, 19.042], [0.644, 3.569, 8.594], [4.739, 2.2, 7.439], [10.146, 8.079, 6.311], [4.772, 8.794, 6.7], [8.863, 7.45, 11.482], [6.522, 4.073, 7.774], [7.016, 1.912, 6.161], [3.622, 9.763, 8.879], [6.17, 6.789, 7.821], [7.941, 2.211, 11.212], [5.922, 2.996, 6.683], [5.887, 7.631, 6.447], [7.862, 0.98, 10.151], [8.675, 8.676, 6.795], [1.448, 2.794, 11.198], [8.685, 10.321, 6.844], [9.356, 0.472, 9.779], [0.257, 4.085, 5.986], [2.465, 3.141, 6.61], [7.474, 8.002, 12.095], [2.119, 8.528, 7.129], [7.323, 1.287, 8.61], [10.026, 3.853, 7.44], [3.101, 0.407, 6.543], [5.366, 3.873, 5.423], [3.727, 5.64, 10.487], [0.922, 7.451, 7.192], [7.786, 2.994, 12.644], [3.391, 6.783, 11.427], [9.201, 5.213, 7.84], [1.831, 3.159, 12.767], [5.185, 5.33, 9.848], [3.167, 1.871, 7.291], [7.318, 8.254, 5.957], [9.713, 2.323, 23.448], [8.358, 9.327, 24.909], [3.107, 5.823, 24.919], [8.358, 5.822, 24.91], [9.726, 5.822, 23.442], [7.056, 4.07, 24.548], [9.726, 9.324, 23.44], [4.18, 9.397, 21.286], [10.486, 9.394, 14.703], [4.125, 2.197, 21.197], [1.811, 7.572, 24.549], [7.063, 7.573, 24.54], [9.484, 5.711, 21.346], [8.299, 0.587, 22.959], [5.908, 2.325, 24.977], [2.67, 4.039, 20.802], [8.178, 7.465, 20.84], [3.05, 4.065, 22.968], [1.151, 4.033, 19.291], [1.803, 0.575, 24.556], [5.655, 5.632, 17.516], [3.852, 0.225, 19.082], [9.174, 0.582, 19.332], [4.165, 5.797, 21.354], [5.427, 9.32, 19.476], [0.655, 2.323, 24.978], [5.578, 4.07, 23.164], [0.037, 2.272, 19.266], [5.047, 3.842, 16.756], [4.473, 5.823, 23.446], [0.33, 4.07, 23.166], [5.918, 5.828, 24.968], [1.646, 2.291, 21.001], [9.448, 2.492, 21.065], [3.062, 7.575, 22.964], [5.577, 0.577, 23.164], [4.461, 2.324, 23.455], [5.135, 2.161, 17.74], [2.667, 0.548, 20.762], [9.794, 7.536, 19.565], [5.919, 9.321, 24.97], [2.626, 9.565, 16.933], [5.588, 7.574, 23.152], [1.705, 5.972, 20.85], [7.056, 0.576, 24.547], [6.919, 2.386, 21.234], [4.473, 9.325, 23.448], [9.696, 8.111, 16.013], [3.099, 2.326, 24.937], [2.955, 7.585, 20.911], [8.3, 4.064, 22.96], [8.034, 4.102, 20.892], [0.666, 5.826, 24.973], [4.318, 7.532, 19.418], [3.107, 9.326, 24.92], [6.193, 3.393, 12.72], [0.329, 0.577, 23.165], [3.048, 0.587, 22.969], [5.449, 5.788, 19.697], [9.37, 6.247, 16.808], [1.805, 4.07, 24.555], [8.35, 2.325, 24.928], [1.233, 0.662, 19.198], [0.34, 7.574, 23.156], [6.634, 4.056, 19.34], [8.313, 7.575, 22.955], [7.932, 0.551, 20.883], [10.477, 9.518, 19.42], [9.409, 9.386, 21.305], [0.665, 9.32, 24.971], [6.367, 0.621, 19.593], [4.086, 4.136, 19.353], [6.953, 9.1, 20.814], [2.795, 1.677, 16.901], [3.755, 0.298, 17.078], [5.458, 9.552, 17.463], [6.608, 9.879, 15.706], [10.31, 9.095, 17.523], [8.454, 2.422, 16.03], [7.738, 5.6, 17.636], [0.168, 5.764, 19.533], [7.76, 8.318, 15.962], [1.574, 1.978, 13.835], [3.731, 7.352, 16.301], [2.421, 6.382, 16.636], [4.657, 0.271, 15.556], [4.694, 1.271, 13.144], [1.186, 6.768, 15.517], [7.039, 10.031, 13.756], [8.732, 4.291, 12.484], [7.225, 3.951, 16.474], [6.878, 5.838, 21.21], [5.475, 2.409, 19.716], [9.799, 8.639, 10.957], [9.001, 4.678, 19.062], [1.674, 9.121, 20.609], [2.814, 9.823, 13.372], [1.05, 0.082, 13.662], [1.732, 6.676, 18.234]]}, "structure_after_r2SCAN": {"cell_angstrom": [10.5, 10.5, 30.0], "elements": "O Si O O O O Si O O O Si O O O Si O O Si O Si O Si O O O Si O Si Si O Si Si O O O O Si O O O O O Si O O O O O Si Si Si Si O O O O O O O O Si O O Si Si Si O O Si O Si O Hf O O O Hf Hf Hf O O O Hf Hf O O O Hf Hf O O Hf O O O O Hf O O Hf Hf Hf O O O O O O Hf O Hf O O O O O Hf O Hf Hf O Hf O Hf O O O O O O Hf O Hf O O O O O Hf Hf O O O O O O Tc O Sn O Sn Sn Sn O O O Tc O O O O O O O Sn O O O O Sn O", "tags": "101011110110010110111010100010111101110000100001001010100100000101101100222222211122122112121111122112221122211121212121212121212211221212111211111111111111111111111111111", "positions_angstrom": [[4.929, 3.139, 14.791], [9.276, 6.598, 8.739], [1.23, 9.949, 9.769], [2.996, 5.014, 5.022], [8.369, 2.209, 13.865], [7.981, 0.497, 16.298], [10.2, 5.071, 12.25], [10.609, 0.468, 11.932], [1.563, 6.036, 6.753], [3.113, 4.723, 16.078], [10.38, 10.079, 10.625], [9.256, 2.443, 7.306], [2.486, 1.594, 8.746], [10.056, 2.377, 17.054], [8.118, 1.306, 7.195], [7.055, 10.263, 10.86], [3.504, 3.554, 12.637], [5.619, 5.34, 8.293], [3.22, 0.529, 11.109], [2.62, 0.248, 9.657], [5.052, 9.259, 12.104], [3.418, 9.474, 7.276], [0.271, 5.064, 10.725], [8.483, 7.932, 8.22], [2.732, 4.669, 9.771], [4.455, 5.193, 5.725], [5.246, 6.572, 5.362], [1.819, 4.564, 6.089], [4.881, 2.854, 13.215], [4.248, 5.209, 7.383], [4.018, 10.461, 12.401], [1.264, 3.998, 10.017], [0.924, 4.464, 13.15], [8.641, 6.422, 10.216], [0.328, 7.123, 8.685], [9.717, 6.596, 12.633], [6.671, 9.355, 12.15], [7.154, 7.007, 18.647], [0.644, 3.569, 8.594], [4.739, 2.2, 7.439], [10.146, 8.079, 6.311], [4.772, 8.794, 6.7], [8.866, 7.424, 11.48], [6.522, 4.073, 7.774], [7.016, 1.912, 6.161], [3.622, 9.763, 8.879], [6.17, 6.789, 7.821], [7.972, 2.158, 11.13], [5.922, 2.996, 6.683], [5.887, 7.631, 6.447], [7.872, 0.924, 10.099], [8.675, 8.676, 6.795], [1.467, 2.854, 11.161], [8.685, 10.321, 6.844], [9.338, 0.374, 9.708], [0.257, 4.085, 5.986], [2.465, 3.141, 6.61], [7.422, 7.916, 12.0], [2.119, 8.528, 7.129], [7.323, 1.287, 8.61], [10.026, 3.853, 7.44], [3.101, 0.407, 6.543], [5.366, 3.873, 5.423], [3.801, 5.53, 10.606], [0.922, 7.451, 7.192], [7.846, 2.976, 12.527], [3.516, 6.457, 11.767], [9.201, 5.213, 7.84], [1.891, 3.201, 12.713], [5.224, 5.337, 9.858], [3.167, 1.871, 7.291], [7.318, 8.254, 5.957], [9.907, 2.051, 23.016], [8.552, 9.055, 24.477], [3.302, 5.551, 24.487], [8.552, 5.55, 24.478], [9.92, 5.55, 23.01], [7.251, 3.798, 24.116], [9.92, 9.052, 23.008], [4.379, 9.122, 20.859], [10.447, 9.395, 14.365], [4.333, 2.003, 20.758], [2.005, 7.3, 24.117], [7.257, 7.301, 24.108], [9.674, 5.438, 20.923], [8.494, 0.315, 22.526], [6.102, 2.053, 24.545], [2.859, 3.808, 20.317], [8.35, 7.221, 20.423], [3.244, 3.793, 22.536], [1.262, 3.798, 18.883], [1.998, 0.303, 24.124], [5.775, 5.485, 17.159], [4.134, 0.046, 18.725], [9.434, 0.284, 18.914], [4.327, 5.488, 20.912], [5.661, 8.976, 19.089], [0.85, 2.051, 24.546], [5.773, 3.798, 22.732], [0.284, 1.962, 18.876], [5.036, 3.647, 16.633], [4.668, 5.551, 23.014], [0.524, 3.798, 22.734], [6.112, 5.556, 24.536], [1.875, 2.03, 20.523], [9.666, 2.273, 20.608], [3.256, 7.303, 22.532], [5.772, 0.305, 22.732], [4.656, 2.052, 23.023], [5.55, 1.876, 17.391], [2.872, 0.267, 20.336], [9.938, 7.287, 19.128], [6.113, 9.05, 24.538], [2.804, 9.725, 16.487], [5.783, 7.303, 22.72], [1.859, 5.715, 20.4], [7.251, 0.304, 24.115], [7.171, 2.048, 20.836], [4.667, 9.053, 23.016], [9.874, 7.898, 15.524], [3.294, 2.054, 24.505], [3.098, 7.312, 20.492], [8.495, 3.792, 22.528], [8.198, 3.848, 20.464], [0.861, 5.554, 24.541], [4.435, 7.276, 19.008], [3.301, 9.054, 24.488], [6.274, 3.442, 12.608], [0.524, 0.305, 22.733], [3.243, 0.315, 22.537], [5.609, 5.553, 19.292], [9.533, 5.994, 16.279], [1.999, 3.798, 24.123], [8.544, 2.053, 24.496], [1.489, 0.358, 18.752], [0.535, 7.302, 22.723], [6.664, 3.772, 19.071], [8.507, 7.303, 22.523], [8.188, 0.222, 20.467], [10.711, 9.227, 18.949], [9.626, 9.102, 20.876], [0.86, 9.048, 24.539], [6.664, 0.255, 19.164], [4.14, 3.976, 18.748], [7.134, 8.836, 20.524], [3.19, 1.853, 16.702], [4.018, 0.344, 16.744], [5.581, 9.354, 17.079], [6.826, 9.678, 15.495], [10.593, 8.753, 17.07], [8.532, 2.274, 15.835], [7.836, 5.596, 17.114], [0.281, 5.505, 19.095], [7.893, 8.034, 15.697], [1.631, 2.021, 13.784], [3.82, 7.353, 16.037], [2.521, 6.339, 16.234], [4.954, 0.316, 15.275], [4.837, 1.276, 12.887], [1.31, 6.757, 15.086], [7.1, 9.966, 13.574], [8.828, 4.246, 12.372], [7.311, 3.788, 16.244], [7.07, 5.613, 20.772], [5.746, 2.004, 19.361], [9.814, 8.633, 11.034], [8.984, 4.642, 18.628], [1.864, 8.859, 20.202], [2.919, 9.899, 13.45], [1.123, 0.14, 13.532], [1.824, 6.514, 17.842]]}, "run_times": ["melt and quench of 2 cells with the learned potential PET-MAD, 64 runs (171 atoms): 4,347 to 7,940 s each on 4 vCPUs (AMD EPYC).", "r²SCAN relaxation, 126 runs (171 atoms): 133 to 1,594 s each on 16 vCPUs (AMD EPYC, Intel Xeon).", "HSE06 single point, 4 runs (171 atoms): 742 to 1,314 s each on 16 vCPUs (AMD EPYC)."]}